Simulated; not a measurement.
{"material": "amorphous SiO₂/largely crystalline HfO₂ with an oxide layer of 75% V and 25% Tc", "family": "dipole layers between amorphous silica and largely crystalline hafnia", "design": {"dopant": "Tc", "codopant": "V", "share": 75}, "added_cations_1e14_per_cm2": {"Tc": 1.81, "V": 5.44}, "method": "Learned potentials made this structure. NEP89 quenched the two films, and PET-MAD relaxed them, and then, with every mass set to 25 u, melted the middle of the stack at 5000 K, held it at 3200 K for 4.5 ps, cooled it to 1400 K in 9 ps and then to 100 K, and relaxed it. r²SCAN at 500 eV (PAW, Γ point, dipole correction) then relaxed it for up to 12 steps, towards 0.12 eV/Å. Atoms tagged 0 stayed where the potentials put them, and those tagged 2 moved as one body. The undoped stacks' and crystalline oxides' values were calculated beforehand in the DFT code, with the same PAW files. A threshold shift is the vacuum step of a blank, which is the same stack with a layer of HfO₂, less this stack's. In trials with Tc alone, no chain of bonds joined the silica to the hafnia in 8 of 11 cells. The shift of such a cell is that of two separate faces with the oxide between them, and not of a bonded gate stack.", "check_against_measurements": "This method missed its check: for six elements, differences between mean shifts were 0.32 V off, where 0.25 was allowed and predicting no change gives 0.44. That supports a large change's direction, and not its size. The other quantities are unchecked. No measured shift was compared for Tc. No measured shift was compared for V.", "limits": "There is no silicon channel, gate metal or fixed charge, and the layer was put at the interface by hand. The potentials have no explicit long-range electrostatics. PET-MAD's energies favour large dipoles more than r²SCAN's do, so it probably exaggerates differences between layers. The slab's free faces can set its gap. The melt's height is fixed by an assumed volume for each oxide, which the added thickness mostly repeats.", "note": "This is one small glass. Its step scatters from glass to glass by 0.6 to 1.2 V, depending on the layer, so only the mean of many is a prediction. A state's shares are as the DFT code divides it among the atoms, and another division would give other shares.", "zero_of_the_shifts": "The blank only adds HfO₂ to HfO₂, which should shift nothing, yet its vacuum step lies 0.26 ± 0.05 V from that of the stack with no layer, for an unknown cause. So the zero of these shifts is unsure by about that much, and those from the blank were mostly more negative than the measured ones. This layer's mean shift is negative from the blank and positive from the stack with no layer, so the calculation doesn't show which way it moves a threshold.", "r2SCAN": {"vacuum_step_hafnia_less_silica_eV": -0.668, "slab_gap_eV": 1.56, "highest_filled_state_shares": {"O": 0.95, "Si": 0.0, "Hf": 0.05, "V": 0.0, "Tc": 0.0}, "lowest_empty_state_shares": {"O": 0.49, "Si": 0.01, "Hf": 0.01, "V": 0.01, "Tc": 0.48}, "threshold_shift_V": -0.95, "largest_force_left_eV_per_angstrom": 0.074, "dopants": {"Tc": {"effective_coordination_number": 3.94, "oxygen_bond_angstrom": 1.73, "share_of_its_oxygens_on_Si": 0.12, "share_of_its_oxygens_on_Hf": 0.5}, "V": {"effective_coordination_number": 3.64, "oxygen_bond_angstrom": 1.706, "share_of_its_oxygens_on_Si": 0.33, "share_of_its_oxygens_on_Hf": 0.38}}, "Si_O_Si_bridges": 44, "oxygens_on_one_Si": 8, "O_O_bonds": 0}, "structure_from_the_learned_potentials": {"cell_angstrom": [10.5, 10.5, 31.0], "elements": "O O O O Si O Si O O O O O Si O O Si Si Si O Si Si O O O Si O Si O O Si O O O Si O O O O O Si Si O O Si O O O O O Si Si O O O O O O Si Si O Si O O O Si Si O O Si O O Si O O Hf Hf O O O O O O O O O Hf Hf O Hf O Hf Hf Hf Hf O O Hf O Hf O O O O O O O O Hf Hf O Hf Hf Hf O O O Hf O O O O O O Hf O Hf O O O O O O Hf Hf O O O Hf O O O O Hf Hf O O O O O O O O O O O V O O O Tc Tc O V O O O O V V V O V O O", "tags": "101100001101111010111001000011101101111100010001011101000000111001010010112112121122211212111222212212111212222211222221211211111212212111122212111111111111111111111111111111", "positions_angstrom": [[3.298, 8.578, 9.819], [8.443, 6.073, 7.975], [7.346, 6.778, 11.552], [5.261, 10.2, 12.056], [9.724, 2.888, 8.456], [2.887, 0.908, 8.161], [4.263, 3.494, 7.129], [10.034, 6.24, 5.965], [0.758, 8.908, 10.337], [2.892, 2.524, 10.763], [4.219, 4.968, 6.462], [9.615, 6.315, 10.46], [3.539, 1.836, 9.404], [5.279, 7.634, 12.892], [0.186, 7.14, 12.422], [7.697, 0.242, 5.986], [2.243, 1.615, 11.924], [8.454, 5.959, 6.342], [6.828, 1.825, 11.111], [6.076, 4.38, 14.02], [5.792, 6.461, 11.885], [3.634, 6.554, 8.324], [2.22, 6.694, 6.159], [2.203, 0.271, 11.048], [1.938, 1.7, 7.074], [7.77, 4.581, 5.752], [6.352, 8.117, 6.246], [4.83, 7.526, 6.101], [7.632, 4.305, 9.953], [5.95, 0.465, 10.793], [8.9, 3.266, 11.931], [3.028, 2.708, 6.373], [8.919, 8.804, 9.124], [8.794, 5.354, 9.389], [8.655, 2.882, 7.269], [9.029, 2.026, 9.652], [4.74, 6.447, 10.652], [5.78, 4.959, 12.542], [0.751, 2.066, 12.299], [8.018, 2.831, 10.661], [7.491, 9.409, 8.629], [9.236, 10.458, 5.543], [0.541, 7.594, 8.06], [2.265, 9.198, 10.901], [6.641, 9.567, 5.514], [3.904, 3.24, 8.721], [10.012, 4.357, 9.091], [6.809, 9.862, 10.008], [6.643, 8.289, 7.829], [3.432, 6.947, 9.843], [10.398, 3.409, 12.483], [3.882, 1.002, 16.271], [7.672, 0.173, 7.62], [2.025, 3.648, 15.71], [0.144, 10.117, 7.827], [0.609, 8.67, 5.659], [5.844, 3.1, 6.958], [0.024, 8.908, 8.908], [0.727, 7.261, 6.46], [7.322, 1.73, 5.434], [0.612, 6.118, 11.235], [3.736, 5.703, 16.619], [2.021, 6.391, 10.485], [1.306, 0.767, 5.902], [0.179, 10.134, 6.197], [4.454, 9.012, 12.849], [0.671, 2.4, 7.875], [0.706, 4.611, 11.798], [3.73, 6.478, 6.726], [7.495, 7.1, 5.7], [4.794, 0.94, 9.803], [7.357, 3.101, 6.34], [9.872, 5.571, 21.924], [8.641, 2.131, 18.797], [7.423, 7.209, 25.138], [8.994, 3.954, 21.066], [4.65, 3.72, 14.564], [8.57, 1.959, 25.566], [2.188, 1.582, 21.411], [8.897, 3.71, 23.753], [4.776, 1.94, 21.931], [8.8, 10.485, 20.278], [3.32, 5.455, 25.563], [0.923, 3.706, 23.56], [0.884, 8.958, 25.518], [0.526, 0.343, 21.062], [9.811, 7.365, 20.989], [8.572, 8.957, 25.566], [7.736, 0.676, 21.789], [6.171, 3.711, 23.553], [4.555, 5.134, 18.639], [4.102, 0.139, 20.981], [5.996, 7.105, 21.486], [7.423, 3.709, 25.139], [3.326, 8.962, 25.562], [6.13, 8.96, 25.507], [4.762, 8.961, 24.033], [4.046, 1.138, 19.087], [10.014, 8.959, 24.044], [3.325, 1.959, 25.562], [1.628, 8.803, 18.108], [3.642, 3.709, 23.745], [9.503, 7.286, 19.08], [6.249, 0.23, 20.456], [8.593, 8.725, 12.914], [3.646, 7.21, 23.753], [4.222, 3.375, 17.433], [4.762, 1.961, 24.032], [7.426, 0.208, 25.139], [0.881, 1.96, 25.521], [10.014, 1.96, 24.045], [2.176, 3.708, 25.143], [7.41, 0.055, 18.77], [4.78, 5.511, 22.008], [8.895, 7.212, 23.748], [6.125, 5.46, 25.51], [2.176, 7.209, 25.143], [6.172, 7.208, 23.551], [0.924, 7.212, 23.559], [5.935, 3.665, 19.377], [3.645, 0.212, 23.746], [8.446, 4.364, 16.279], [6.383, 1.594, 17.616], [2.18, 0.208, 25.144], [8.865, 1.345, 14.378], [5.692, 3.77, 21.382], [1.716, 10.404, 15.07], [9.77, 1.785, 21.945], [8.552, 4.742, 19.251], [0.878, 5.463, 25.511], [7.443, 2.553, 21.419], [8.568, 5.462, 25.562], [4.759, 5.458, 24.035], [2.097, 3.513, 21.448], [6.13, 1.962, 25.506], [4.899, 8.9, 21.914], [0.493, 3.726, 20.497], [7.449, 3.709, 18.05], [10.147, 9.136, 21.922], [8.898, 0.209, 23.753], [0.924, 0.208, 23.563], [6.173, 0.208, 23.553], [7.575, 7.012, 18.676], [10.01, 5.462, 24.038], [10.001, 2.348, 16.474], [3.093, 6.595, 18.868], [6.458, 5.429, 17.579], [7.75, 7.71, 20.825], [2.701, 5.684, 14.092], [2.24, 9.713, 20.76], [5.636, 6.574, 19.595], [2.929, 8.698, 12.303], [3.588, 4.129, 20.251], [7.267, 3.348, 14.262], [10.167, 3.695, 14.07], [8.978, 2.79, 14.975], [9.094, 10.462, 17.466], [4.06, 8.992, 19.431], [6.89, 8.798, 18.261], [3.272, 4.682, 15.302], [2.49, 8.173, 19.389], [8.667, 6.269, 14.034], [4.62, 1.761, 17.657], [6.256, 5.726, 14.953], [1.356, 7.407, 20.544], [7.244, 5.109, 21.496], [3.101, 1.46, 13.302], [3.166, 0.413, 14.764], [7.891, 5.894, 15.58], [9.909, 1.339, 17.903], [0.617, 0.952, 19.057], [8.853, 7.232, 12.527], [4.22, 9.555, 14.359], [8.193, 7.144, 16.579]]}, "structure_after_r2SCAN": {"cell_angstrom": [10.5, 10.5, 31.0], "elements": "O O O O Si O Si O O O O O Si O O Si Si Si O Si Si O O O Si O Si O O Si O O O Si O O O O O Si Si O O Si O O O O O Si Si O O O O O O Si Si O Si O O O Si Si O O Si O O Si O O Hf Hf O O O O O O O O O Hf Hf O Hf O Hf Hf Hf Hf O O Hf O Hf O O O O O O O O Hf Hf O Hf Hf Hf O O O Hf O O O O O O Hf O Hf O O O O O O Hf Hf O O O Hf O O O O Hf Hf O O O O O O O O O O O V O O O Tc Tc O V O O O O V V V O V O O", "tags": "101100001101111010111001000011101101111100010001011101000000111001010010112112121122211212111222212212111212222211222221211211111212212111122212111111111111111111111111111111", "positions_angstrom": [[3.209, 8.643, 9.832], [8.443, 6.073, 7.975], [7.288, 6.848, 11.746], [5.25, 10.292, 12.088], [9.724, 2.888, 8.456], [2.887, 0.908, 8.161], [4.263, 3.494, 7.129], [10.034, 6.24, 5.965], [0.717, 8.932, 10.353], [2.727, 2.556, 10.696], [4.219, 4.968, 6.462], [9.593, 6.362, 10.396], [3.482, 1.858, 9.41], [5.216, 7.818, 12.99], [0.055, 7.201, 12.446], [7.697, 0.242, 5.986], [2.138, 1.725, 11.95], [8.454, 5.959, 6.342], [6.802, 1.849, 11.06], [5.861, 4.741, 14.217], [5.689, 6.628, 11.991], [3.634, 6.554, 8.324], [2.22, 6.694, 6.159], [2.038, 0.327, 11.166], [1.938, 1.7, 7.074], [7.77, 4.581, 5.752], [6.352, 8.117, 6.246], [4.83, 7.526, 6.101], [7.636, 4.327, 9.958], [5.92, 0.495, 10.791], [8.816, 3.258, 11.983], [3.028, 2.708, 6.373], [8.913, 8.813, 9.123], [8.802, 5.36, 9.378], [8.655, 2.882, 7.269], [9.037, 2.047, 9.668], [4.701, 6.613, 10.699], [5.543, 5.16, 12.69], [0.69, 2.2, 12.447], [8.007, 2.85, 10.662], [7.491, 9.409, 8.629], [9.236, 10.458, 5.543], [0.541, 7.594, 8.06], [2.206, 9.266, 10.953], [6.641, 9.567, 5.514], [3.904, 3.24, 8.721], [10.012, 4.357, 9.091], [6.754, 9.884, 9.981], [6.643, 8.289, 7.829], [3.376, 7.011, 9.844], [10.282, 3.518, 12.58], [3.574, 1.569, 16.311], [7.672, 0.173, 7.62], [1.724, 4.302, 15.733], [0.144, 10.117, 7.827], [0.609, 8.67, 5.659], [5.844, 3.1, 6.958], [0.024, 8.908, 8.908], [0.727, 7.261, 6.46], [7.322, 1.73, 5.434], [0.52, 6.19, 11.25], [3.345, 6.408, 16.684], [1.965, 6.45, 10.522], [1.306, 0.767, 5.902], [0.179, 10.134, 6.197], [4.391, 9.194, 12.94], [0.671, 2.4, 7.875], [0.595, 4.691, 11.838], [3.73, 6.478, 6.726], [7.495, 7.1, 5.7], [4.703, 0.959, 9.872], [7.357, 3.101, 6.34], [9.355, 6.543, 22.124], [8.181, 2.931, 18.861], [6.91, 8.192, 25.331], [8.504, 4.889, 21.313], [4.464, 4.14, 14.886], [8.058, 2.943, 25.759], [1.691, 2.587, 21.675], [8.384, 4.694, 23.946], [4.288, 2.894, 22.11], [8.301, 11.404, 20.497], [2.808, 6.439, 25.756], [0.41, 4.69, 23.753], [0.371, 9.942, 25.712], [0.099, 1.294, 21.344], [9.323, 8.323, 21.207], [8.059, 9.941, 25.759], [7.23, 1.639, 21.969], [5.659, 4.695, 23.746], [4.048, 5.991, 18.784], [3.648, 1.07, 21.172], [5.492, 8.037, 21.651], [6.91, 4.693, 25.332], [2.814, 9.946, 25.755], [5.618, 9.944, 25.7], [4.25, 9.945, 24.226], [3.511, 1.93, 19.194], [9.502, 9.943, 24.237], [2.813, 2.943, 25.755], [1.178, 9.78, 18.337], [3.129, 4.693, 23.938], [9.036, 8.112, 19.31], [5.762, 1.142, 20.609], [8.552, 8.964, 12.864], [3.134, 8.193, 23.946], [3.741, 4.101, 17.55], [4.249, 2.945, 24.226], [6.913, 1.191, 25.332], [0.369, 2.944, 25.714], [9.501, 2.944, 24.238], [1.663, 4.691, 25.336], [6.965, 0.843, 18.961], [4.246, 6.478, 22.197], [8.382, 8.196, 23.941], [5.613, 6.444, 25.703], [1.663, 8.193, 25.337], [5.66, 8.191, 23.744], [0.412, 8.196, 23.752], [5.38, 4.529, 19.572], [3.133, 1.195, 23.939], [8.086, 4.919, 16.508], [5.867, 2.352, 17.839], [1.668, 1.192, 25.338], [8.62, 1.722, 14.734], [5.177, 4.729, 21.569], [1.646, 10.685, 14.985], [9.246, 2.759, 22.139], [7.998, 5.554, 19.463], [0.365, 6.447, 25.704], [6.93, 3.502, 21.553], [8.056, 6.445, 25.756], [4.247, 6.442, 24.228], [1.6, 4.51, 21.663], [5.617, 2.946, 25.699], [4.418, 9.866, 22.118], [-0.011, 4.692, 20.725], [6.906, 4.477, 18.29], [9.667, 10.1, 22.129], [8.386, 1.193, 23.946], [0.412, 1.192, 23.757], [5.661, 1.192, 23.746], [7.136, 7.776, 18.856], [9.497, 6.446, 24.232], [9.79, 2.982, 16.655], [2.603, 7.506, 18.928], [6.0, 6.184, 17.701], [7.264, 8.622, 21.03], [2.738, 6.118, 14.055], [1.787, 10.686, 20.942], [5.167, 7.384, 19.755], [2.901, 8.806, 12.351], [3.065, 5.093, 20.404], [7.079, 3.744, 14.447], [9.969, 3.945, 14.116], [8.752, 3.219, 15.162], [8.712, 11.187, 17.739], [3.626, 9.818, 19.667], [6.486, 9.577, 18.416], [3.072, 5.236, 15.437], [2.036, 9.062, 19.574], [8.533, 6.698, 14.297], [4.114, 2.467, 17.744], [6.042, 6.158, 15.032], [0.913, 8.342, 20.748], [6.723, 6.061, 21.692], [3.098, 1.673, 13.275], [3.101, 0.731, 14.804], [7.613, 6.43, 15.792], [9.51, 2.092, 18.134], [0.187, 1.838, 19.331], [8.758, 7.426, 12.683], [4.157, 9.858, 14.409], [7.853, 7.71, 16.784]]}, "run_times": ["melt and quench of 2 cells with the learned potential PET-MAD, 64 runs (174 atoms): 2,580 to 5,944 s each on 4 vCPUs (AMD EPYC, Intel Xeon).", "r²SCAN relaxation, 127 runs (174 atoms): 127 to 1,290 s each on 16 vCPUs (AMD EPYC, Intel Xeon).", "HSE06 single point, 4 runs (174 atoms): 1,443 to 2,003 s each on 16 vCPUs (Intel Xeon)."]}